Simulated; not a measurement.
{"formula": "La2PtGe6", "space_group": "C2/m", "property": "relaxed structure and formation energy", "method": {"name": "r²SCAN", "program": "dft", "known_error": "On alloys and other crystals with few anions or none in our tests, it missed measured formation enthalpies by 0.05 eV per atom and volumes by 1.5% on average. Its competing phases and elements may have used any of our builds. Put on one zero, their energies agreed within 0.13 meV per atom in nine of ten, but about one magnetic run in fifty ended in another state."}, "notes": ["A learned potential took the relaxation's first steps, and DFT finished it. No distortion of lower symmetry was looked for, except any that an order of spins or orbitals brings, so the crystal may be unstable against one.", "The values with spin–orbit coupling rest on a further run, with no atom moved. All the others leave it out.", "The hull is built from a list of measured and predicted phases of these elements, in the same method. Most of those were relaxed by a learned potential and then loosely by DFT, which in a few left the potential's cell as it was.", "In our tests the cohesive energies of 22 transition metals missed by 0.4 eV per atom on average, and a compound carries its elements' errors in proportion.", "The states at the Fermi level are averaged over about 0.1 eV.", "A label such as Ge1 counts that element's sites, in the structure's order.", "The formation energy is relative to double hcp La, fcc Pt and diamond Ge.", "Our list of phases has no other structure of this formula, so none was compared."], "structure": {"cell": {"a": 8.227, "b": 8.404, "c": 11.469, "beta": 100.38}, "sites": [["La", "8j", 0.0836, 0.2498, 0.3346], ["Pt", "4i", 0.1976, 0, 0.7916], ["Ge", "4i", 0.0559, 0, 0.1085], ["Ge", "4i", 0.1426, 0, 0.5627], ["Ge", "4i", 0.36, 0, 0.4319], ["Ge", "4i", 0.5014, 0, 0.8914], ["Ge", "8j", 0.2228, 0.2774, 0.8914]], "relaxed_in": "r²SCAN", "before_relaxation": {"source": "a guess, made by putting other elements into another crystal's structure, and relaxing or resizing it with learned potentials", "space_group": "C2/m", "cell": {"a": 8.258, "b": 8.443, "c": 11.353, "beta": 100.54}, "sites": [["La", "8j", 0.0833, 0.2498, 0.3331], ["Pt", "4i", 0.1975, 0, 0.7921], ["Ge", "4i", 0.0554, 0, 0.1094], ["Ge", "4i", 0.1428, 0, 0.5637], ["Ge", "4i", 0.359, 0, 0.4304], ["Ge", "4i", 0.4999, 0, 0.8905], ["Ge", "8j", 0.2223, 0.2757, 0.8909]]}}, "values": {"formation_energy_eV_per_atom": -0.697, "energy_above_hull_meV_per_atom": 7, "cohesive_energy_eV_per_atom": 4.79, "band_gap_eV": 0.0, "states_at_fermi_level_per_eV_per_atom": 0.22, "unenhanced_sommerfeld_coefficient_mJ_per_K2_per_mol_of_atoms": 0.51, "density_g_per_cm3": 7.74, "volume_Å3_per_atom": 21.67, "magnetic_order": "none", "formation_energy_with_spin_orbit_eV_per_atom": -0.693, "band_gap_with_spin_orbit_eV": 0.0, "states_at_fermi_level_with_spin_orbit_per_eV_per_atom": 0.22, "dimensions_of_bonding": 3, "is_polar": false, "nearest_neighbours_Å": {"Ge–Ge": 2.49, "Pt–Ge": 2.55, "La–Ge": 3.13}, "neighbours": {"La": "10 Ge at 3.13 to 3.37 Å and 2 Pt at 3.26 and 3.27 Å", "Pt": "5 Ge (2 at 2.55, 1 at 2.58 and 2 at 2.59 Å) and 4 La (2 at 3.26 and 2 at 3.27 Å)", "Ge1, Ge4 and Ge5": "3 Ge at 2.49 to 2.61 Å, 1 Pt at 2.55 to 2.59 Å and 2 La at 3.28 to 3.31 Å [2 more Ge at 3.27 Å]", "Ge2": "2 Ge at 2.52 and 2.53 Å, 1 Pt at 2.58 Å and 6 La (2 at 3.15, 2 at 3.17 and 2 at 3.32 Å)", "Ge3": "2 Ge at 2.53 and 2.54 Å (107° apart) and 6 La (2 at 3.13, 2 at 3.15 and 2 at 3.37 Å)"}, "lowest_mixture_of_other_formulas": [{"formula": "LaPtGe2", "space_group": "Cmcm", "share_of_atoms": 0.444, "formation_energy_eV_per_atom": -1.011, "structure_is_by_analogy": true}, {"formula": "La6Ge11", "space_group": "P2_1/c", "share_of_atoms": 0.315, "formation_energy_eV_per_atom": -0.808, "structure_is_from": "the Materials Project"}, {"formula": "Ge", "share_of_atoms": 0.241}], "energy_above_that_mixture_meV_per_atom": 7}, "notes_on_the_results": {"notes": ["The relaxed crystal is itself among the listed phases, one built by analogy with a form of Nd₂AlGe₆.", "No lower state came from starting with parallel spins.", "Its electrons could fill whole bands, but these overlap the next by at least 0.96 eV."]}, "run_times": {"relaxation_and_ground_state": ["The learned potential PET-MAD, first guess at the structure, which DFT may not use (18 atoms): 10 s on 4 vCPUs (AMD EPYC).", "r²SCAN single point (18 atoms, 24 k-points, spin-polarised): 32 s on 4 vCPUs (AMD EPYC).", "r²SCAN single point, 4 runs (18 atoms): from 10 s (96 k-points, light settings) to 17 s (240 k-points) on 16 vCPUs (AMD EPYC), summing to 51 s.", "r²SCAN relaxation, 2 runs (18 atoms): 18 s (120 k-points, 5 steps) and 37 s (240 k-points, 4 steps) on 16 vCPUs.", "r²SCAN single point with band energies (18 atoms, 120 k-points, bands at 202 k-points): 49 s on 16 vCPUs (AMD EPYC).", "r²SCAN single point with density of states (18 atoms, 48 k-points, 384-point k-mesh for the density of states): 15 s on 16 vCPUs (AMD EPYC).", "r²SCAN+SOC single point with density of states (18 atoms, 48 k-points, 384-point k-mesh for the density of states): 80 s on 16 vCPUs (AMD EPYC).", "Together these used 69 vCPU-minutes."]}}